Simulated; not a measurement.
{"formula": "Cs3LiMg2Cl8", "space_group": "P-3m1", "property": "band gap", "method": {"name": "HSE06, without phonons or spin–orbit coupling, but for the values that name the coupling", "program": "dft"}, "structure": {"cell": {"a": 7.175, "c": 9.435}, "sites": [["Cs", "1a", 0, 0, 0], ["Cs", "2d", "1/3", "2/3", 0.3676], ["Li", "1b", 0, 0, 0.5], ["Mg", "2d", "1/3", "2/3", 0.777], ["Cl", "2d", "1/3", "2/3", 0.0187], ["Cl", "6i", 0.1622, 0.8378, 0.6739]], "relaxed_in": "r²SCAN+rVV10", "starting_structure": "a calculated one from the Alexandria database"}, "values": {"band_gap_eV": 6.62, "gap_type": "indirect", "valence_top_at": "M", "conduction_bottom_at": "Γ", "least_direct_gap_eV": 6.65, "least_direct_gap_at": "Γ", "band_gap_with_spin_orbit_eV": 6.62}, "ground_state": {"method": "r²SCAN+rVV10", "program": "dft", "energy_above_hull_meV_per_atom": 54, "band_gap_eV": 5.9, "magnetic_order": "none"}, "notes_on_the_results": {"notes": ["Spin–orbit coupling doesn't change the gap in r²SCAN on this structure, and so is taken not to change HSE06's."], "on_the_method": {"known_error": "In our tests on 19 halides to which it gave over 6 eV, HSE06 was 2 eV narrower than the measured gap on average."}}, "run_times": {"this_property": ["HSE06 single point with band energies (14 atoms, 18 k-points, bands at 2 k-points): 30 s on 16 vCPUs (Intel Xeon).", "r²SCAN single point, 2 runs (14 atoms): 11 s (36 k-points) and 20 s (108 k-points) on 4 vCPUs (Intel Xeon).", "r²SCAN single point with band energies, 2 runs (14 atoms, 36 k-points): 17 s (bands at 11 k-points) and 21 s (bands at 25 k-points) on 4 vCPUs (Intel Xeon).", "r²SCAN+SOC single point with band energies (14 atoms, 36 k-points, with a search for the band edges over many further k-points): 16 s on 16 vCPUs (Intel Xeon).", "Together these used 17 vCPU-minutes.", "Of these, the runs added for a study of the band edges with spin–orbit coupling (methods run: r²SCAN, r²SCAN+SOC) used 8.9 vCPU-minutes.", "A calculation may also rest on runs that weren't added for it."]}}